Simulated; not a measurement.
{"formula": "NbMnSi", "space_group": "P4/nmm", "property": "relaxed structure and formation energy", "method": {"name": "r²SCAN", "program": "dft", "known_error": "On magnetic metals in our tests, it missed measured formation enthalpies by 0.08 eV per atom and volumes by 2% on average. Its competing phases and elements may have used any of our builds. Put on one zero, their energies agreed within 0.13 meV per atom in nine of ten, but about one magnetic run in fifty ended in another state."}, "notes": ["A learned potential took the relaxation's first steps, and DFT finished it. No distortion of lower symmetry was looked for, except any that an order of spins or orbitals brings, so the crystal may be unstable against one.", "The hull is built from a list of measured and predicted phases of these elements, in the same method. Most of those were relaxed by a learned potential and then loosely by DFT, which in a few left the potential's cell as it was.", "In our tests the cohesive energies of 22 transition metals missed by 0.4 eV per atom on average, and a compound carries its elements' errors in proportion.", "The states at the Fermi level are averaged over about 0.1 eV.", "The formation energy is relative to bcc Nb, antiferromagnetic δ-Mn (lower in r²SCAN than its usual form) and diamond Si.", "r²SCAN can give a metal moments that are too large, or that the real one lacks, and can choose the wrong order."], "caution": "Some of these results are doubtful; see the notes after them.", "structure": {"origin_choice": 2, "cell": {"a": 3.569, "c": 6.68}, "sites": [["Nb", "2c", 0.25, 0.25, 0.3554], ["Mn", "2a", 0.75, 0.25, 0], ["Si", "2c", 0.25, 0.25, 0.757]], "relaxed_in": "r²SCAN", "before_relaxation": {"source": "a calculated one from the Alexandria database", "space_group": "P4/nmm", "origin_choice": 2, "cell": {"a": 3.598, "c": 6.604}, "sites": [["Nb", "2c", 0.25, 0.25, 0.348], ["Mn", "2a", 0.75, 0.25, 0], ["Si", "2c", 0.25, 0.25, 0.7568]]}}, "values": {"formation_energy_eV_per_atom": -0.567, "energy_above_hull_meV_per_atom": 43, "cohesive_energy_eV_per_atom": 5.34, "band_gap_eV": 0.0, "states_at_fermi_level_per_eV_per_atom": 0.49, "unenhanced_sommerfeld_coefficient_mJ_per_K2_per_mol_of_atoms": 1.16, "density_g_per_cm3": 6.87, "volume_Å3_per_atom": 14.18, "magnetic_order": "ferromagnetic", "kind_of_order_is_decided_in_this_method": true, "net_moment_μB_per_formula_unit": 2.19, "dimensions_of_bonding": 3, "is_polar": false, "nearest_neighbours_Å": {"Mn–Si": 2.41, "Nb–Si": 2.63}, "neighbours": {"Nb": "5 Si (4 at 2.63 and 1 at 2.68 Å), 4 Mn at 2.97 Å and 8 Nb (4 at 3.18 and 4 at 3.57 Å)", "Mn": "4 Si at 2.41 Å, 4 Mn at 2.52 Å and 4 Nb at 2.97 Å [cuboctahedron]", "Si": "4 Mn at 2.41 Å and 5 Nb (4 at 2.63 and 1 at 2.68 Å)"}, "shortest_distances_of_other_pairs_Å": {"Si–Si": 3.57}, "lowest_mixture_of_other_formulas": [{"formula": "Nb5Si3", "space_group": "I4/mcm", "share_of_atoms": 0.533, "formation_energy_eV_per_atom": -0.738, "structure_is_from": "the Materials Project"}, {"formula": "Mn3Si", "space_group": "I4/mmm", "share_of_atoms": 0.333, "formation_energy_eV_per_atom": -0.283, "structure_is_from": "our own calculations"}, {"formula": "Mn5Si3", "space_group": "P6_3/mcm", "share_of_atoms": 0.133, "formation_energy_eV_per_atom": -0.378, "structure_is_from": "the Materials Project"}], "energy_above_that_mixture_meV_per_atom": -28}, "measured": ["Measured on MnNbSi (P-62m): volume 14.07 Å³/atom (diffraction)."], "notes_on_the_results": {"notes": ["The crystal lies 43 meV per atom above another structure of this formula, one built by analogy with a form of NbFeSi, in space group Pnma. That structure has a formation energy of −0.610 eV per atom and 14.1 Å³ per atom, and is listed with 12 atoms in its primitive cell. On its own mesh of k-points, that structure's gap is zero in r²SCAN.", "Another structure of this formula, a measured one (COD 1008919) in space group P-62m, lies 32 meV per atom below the crystal."]}, "run_times": {"relaxation_and_ground_state": ["The learned potential PET-OMat, first guess at the structure, which DFT may not use (6 atoms): 7 s on 4 vCPUs (Intel Xeon).", "r²SCAN single point, 21 runs: from 7 s (6 atoms, 100 k-points, spin-polarised) to 29 s (12 atoms, 196 k-points, spin-polarised, light settings) on 4 vCPUs (Intel Xeon), summing to 5.3 min.", "r²SCAN single point, 7 runs (spin-polarised): from 9 s (12 atoms, 512 k-points) to 29 s (24 atoms, 128 k-points, light settings) on 16 vCPUs (Intel Xeon), summing to 2.1 min.", "r²SCAN relaxation, 5 runs (spin-polarised): from 10 s (6 atoms, 432 k-points, 7 steps) to 22 s (12 atoms, 224 k-points, 6 steps) on 16 vCPUs (Intel Xeon), summing to 77 s.", "r²SCAN single point with band energies (6 atoms, 1,024 k-points, bands at 233 k-points, spin-polarised): 13 s on 16 vCPUs (Intel Xeon).", "Together these used 79 vCPU-minutes."]}}